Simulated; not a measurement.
{"formula": "Ca4Al2Si2O11", "space_group": "C2", "property": "surface energy and band edges", "of": {"face": "(1 1 0)", "terminations": ["O, with Ca at 0.16 Å beneath it as cut", "O, with Al at 0.31 Å, O at 0.62 Å and CaO at 0.81 Å beneath it as cut"]}, "method": {"name": "r²SCAN on a slab", "program": "dft"}, "notes": ["The slab's two sides differ, so its energy and stress are their means, and any pair of numbers is in the order of the terminations.", "The slab is bare and stoichiometric. A learned potential (PET-OMat) chose its cut.", "The remaining notes are on the crystal's structure and ground state.", "The gap in r²SCAN is typically 20 to 30% too narrow, by our tests."], "caution": "Some of these results are doubtful; see the notes after them.", "values": {"mean_surface_energy_J_per_m2": null, "ionisation_energy_eV": null, "electron_affinity_eV": null}, "structure": {"cell": {"a": 9.146, "b": 5.206, "c": 9.125, "beta": 109.52}, "sites": [["Ca", "2a", 0, 0, 0], ["Ca", "2b", 0, 0.5685, 0.5], ["Ca", "4c", 0.2382, 0.5061, 0.2215], ["Al", "4c", 0.1277, 0.507, 0.8793], ["Si", "4c", 0.1095, 0.0157, 0.3389], ["O", "2a", 0, 0.5334, 0], ["O", "4c", 0.0163, 0.7931, 0.7535], ["O", "4c", 0.0203, 0.2893, 0.2812], ["O", "4c", 0.1662, 0.9541, 0.5193], ["O", "4c", 0.2249, 0.2251, 0.9906], ["O", "4c", 0.2483, 0.9957, 0.2622]], "relaxed_in": "r²SCAN", "starting_structure": "a calculated one from the Materials Cloud three-dimensional crystals database, as copied in the data set Massive Atomic Diversity", "slab": {"atoms": 95, "thickness_A": 22.3, "surface_cell": {"a": 5.26, "b": 9.11, "gamma": 106.7}}}, "ground_state": {"method": "r²SCAN", "program": "dft", "energy_above_hull_meV_per_atom": 34, "magnetic_order": "none"}, "notes_on_the_results": {"notes": ["As cut, the slab has an electric field inside, from a polar cut or from charge that passes between its sides, and it wasn't relaxed. Another termination of this face needn't have one. Such a field tilts a slab's levels, and makes its energy depend on its thickness. So its figures are unreliable, and none is given as a value.", "The cut breaks 23.9 Ca–O (2.43 to 2.87 Å) and 8.7 Al–O (1.84 to 1.98 Å) bonds per nm², besides 2.2 Ca–O (3.17 Å) contacts, for the two new faces together."], "on_the_method": {"known_error": "None applies, since it gives no value."}}, "run_times": {"this_property": ["The learned potential PET-OMat, first guess at the structure, which DFT may not use (19 atoms): 9 s on 4 vCPUs (Intel Xeon).", "The learned potential PET-OMat, screening and relaxations of candidate slabs, 4 runs (at most 128 atoms): from 2.0 min (1 face) to 12 min (15 faces) on 16 vCPUs (AMD EPYC), summing to 24 min.", "r²SCAN single point, 23 runs: from 13 s (57 atoms, 6 k-points, cell with vacuum) to 4.7 min (95 atoms, 66 k-points, cell with vacuum) on 16 vCPUs, summing to 34 min.", "r²SCAN single point, 5 runs: from 16 s (19 atoms, 72 k-points) to 2.9 min (57 atoms, 12 k-points, cell with vacuum) on 4 vCPUs, summing to 4.7 min.", "r²SCAN single point, 2 runs (cell with vacuum): 40 s (114 atoms, 6 k-points) and 47 s (76 atoms, 9 k-points) on 16 vCPUs (AMD EPYC).", "r²SCAN relaxation in a fixed cell (114 atoms, 4 k-points, cell with vacuum, 12 steps): 2.0 min on 16 vCPUs (AMD EPYC).", "r²SCAN relaxation in a fixed cell, 2 runs (cell with vacuum, 6 steps): 66 s (57 atoms, 8 k-points) and 75 s (76 atoms, 4 k-points) on 4 vCPUs (AMD EPYC).", "r²SCAN relaxation in a fixed cell, 7 runs (cell with vacuum): from 27 s (57 atoms, 8 k-points, 7 steps) to 2.7 min (190 atoms, 4 k-points, 8 steps) on 16 vCPUs (AMD EPYC), summing to 7.7 min.", "r²SCAN single point with band energies, 5 runs (cell with vacuum): from 95 s (95 atoms, 12 k-points, bands at 18 k-points) to 5.5 min (190 atoms, 6 k-points, bands at 14 k-points) on 16 vCPUs (AMD EPYC), summing to 14 min.", "r²SCAN single point with band energies, 2 runs (19 atoms, bands at 1 k-point): 9 s (24 k-points) and 9 s (32 k-points) on 4 vCPUs (AMD EPYC).", "HSE06 single point with band energies (19 atoms, 24 k-points, bands at 1 k-point): 22 s on 16 vCPUs (AMD EPYC).", "HSE06 single point, 5 runs (cell with vacuum): from 64 s (57 atoms, 6 k-points) to 2.7 min (114 atoms, 4 k-points) on 16 vCPUs (AMD EPYC), summing to 7.7 min.", "Together these used 25 vCPU-hours.", "These runs were for 7 cuts of its faces together."]}}